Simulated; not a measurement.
{"formula": "Sr2FeO3Br", "space_group": "P4/nmm", "property": "effective masses", "method": {"name": "r²SCAN+U+rVV10 without spin–orbit coupling or phonons, as the bare bands' conductivity masses, averaged over each edge's carriers at 300 K", "program": "The DFT code and BoltzTraP2 26.3.1"}, "notes": ["A carrier's mass is the harmonic mean over directions.", "The distance to the next band is the least at one k-point, among the states within 0.1 eV of the edge.", "The masses are averaged over magnetic domains.", "The moments are held in their order, which a real crystal may have lost at 300 K. Another order, even of nearly the same energy, can halve or double a heavy mass.", "Values are capped at 50 mₑ. A heavier mass is only rough, and the interpolation's noise can make it far too light.", "These masses can depend strongly on the U, and with the same U two codes differed by a quarter in one of our tests. Real carriers in such a crystal may hop as small polarons, which are left out.", "The remaining notes are on the crystal's structure and ground state.", "In our tests on oxides, the gap in r²SCAN with a U missed measured ones by 0.5 eV on average, and was about as often too wide as too narrow.", "r²SCAN+U+rVV10 can choose the wrong magnetic order, or give one to a crystal that really has none."], "caution": "Some of these results are doubtful; see the notes after them.", "values": {"electron_mass_mₑ": 31, "electron_masses_by_direction_mₑ": {"in the ab plane": 20, "along c": "over 50"}, "electron_density_of_states_mass_mₑ": 18, "effective_density_of_conduction_states_at_300_K_per_cm3": 1.9e+21, "distance_to_the_next_conduction_band_of_its_spin_eV": 0.0, "hole_mass_mₑ": 1.2, "hole_masses_by_direction_mₑ": {"in the ab plane": 0.83, "along c": "over 50"}, "hole_density_of_states_mass_mₑ": 4.0, "effective_density_of_valence_states_at_300_K_per_cm3": 2e+20, "distance_to_the_next_valence_band_of_its_spin_eV": 0.0}, "structure": {"origin_choice": 2, "cell": {"a": 3.929, "c": 15.15}, "sites": [["Sr", "2c", 0.25, 0.25, 0.0905], ["Sr", "2c", 0.25, 0.25, 0.3234], ["Fe", "2c", 0.25, 0.25, 0.8048], ["O", "2c", 0.25, 0.25, 0.9299], ["O", "4f", 0.75, 0.25, 0.2168], ["Br", "2c", 0.25, 0.25, 0.5848]], "relaxed_in": "r²SCAN+U+rVV10 (U = 2.5 eV on Fe)", "starting_structure": "a measured one from the Crystallography Open Database"}, "ground_state": {"method": "r²SCAN+U+rVV10", "program": "dft", "energy_above_hull_meV_per_atom": 0, "magnetic_order": "antiferromagnetic"}, "notes_on_the_results": {"notes": ["Electrons: 20.4 mₑ in the ab plane and over 8600 along c, with a harmonic mean of 30.6. Their density-of-states mass, with all bands and valleys, is 17.8 mₑ. At the edge's own wavevector, the next band of its spin lies 0.07 eV higher. Among the states within 0.1 eV of the edge, that vertical distance falls to zero.", "Holes: 0.83 mₑ in the ab plane and 480 along c, with a harmonic mean of 1.25. Their density-of-states mass, with all bands and valleys, is 3.95 mₑ. At the edge's own wavevector, the next band of its spin lies 0.01 eV lower. Among the states within 0.1 eV of the edge, that vertical distance falls to zero.", "The magnetic cell is twice as large as the crystal's primitive cell. That folds the bands, so the next band can be the same one, brought from another wavevector."], "on_the_method": {"known_error": "We have no test on magnets or on bands as narrow as its electrons', whose masses depend strongly on the functional and the U, and whose real carriers often hop as small polarons."}}, "run_times": {"this_property": ["r²SCAN+U+rVV10 single point with band energies, 6 runs (28 atoms, 100 k-points, spin-polarised): from 22 s (bands at 1 k-point) to 1.9 min (bands at 320 k-points) on 16 vCPUs (AMD EPYC), summing to 7.3 min.", "BoltzTraP2, band interpolation and Boltzmann transport (28 atoms, 24 bands, 429 irreducible k-points): 6 s on 4 vCPUs (AMD EPYC).", "Together these used 2.0 vCPU-hours."]}}